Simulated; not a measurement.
{"film": "amorphous In–Zn oxide (In:Zn = 1:1)", "defect": "an oxygen vacancy", "method": "Plane-wave PAW DFT in VASP 6.6.1, with the potentials In_d, Ga_d_GW, Zn, O and H, at 450 eV, in a periodic amorphous cell of about 72 metal atoms, made self-consistent at the one k-point (¼, ¼, ¼). Each run begins with a rough one in PBEsol, which in a charged cell gives a BRMIX warning, as it starts from neutral atoms. Every run is a single point at a structure that r²SCAN relaxed in our DFT code, in a cell that a learned potential had quenched. A defect's structure is a minimum from a search about one site. It needn't be the lowest there, nor its charge the stable one. The cell has one defect for about 100 O, and a uniform background cancels any charge. Its O are matched to the perfect film's by the least movement, which also names any vacant site, and a distance from the defect is from the nearest of that site and its H. The O K edge is the absorption of X-rays by one O's 1s electron, in the dipole approximation, as the mean of three polarisations. The cell is made self-consistent, without spin, with a whole 1s electron or half of one taken from that O and from the cell, in the meta-GGA r²SCAN or LAK. With that density held, the empty levels are found at four special k-points. A line's energy is its level, plus the cost in total energy of the whole hole in the same functional, plus one constant for each method, which puts crystalline ZnO's highest peak at 537.6 eV, the median of seven published spectra, which span 1.1 eV. Lines are Gaussians, 1 eV wide at half height, and there are no vibrations or excitations of a second electron. Everything is for 528 to 548 eV. The edge is where the cross-section first reaches 0.25 Mb, the mean energy is weighted by it, and a peak is a maximum that stands out by 3% of the highest. An initial-state shift is the depth of r²SCAN's 1s level with no hole, less the mean in the perfect cell. For that, the levels of the half of the atoms that lie furthest from the defect are aligned with the perfect cell's. The O is the hydroxyl's, or at a vacancy the one within 4 Å whose level the vacancy changes most, up or down. It's compared with the O at the same site of the perfect film. A film's spectrum would be the mean over all its O. In, Ga and Zn count as bonded to O within 2.65, 2.35 and 2.5 Å, and to H within 2.45, 2.2 and 2.25, and H to O within 1.3.", "film's_making": "The film is modelled by 7 cubic, periodic and stoichiometric cells of 162 atoms, with no surface and no hydrogen of their own. A learned potential cooled each from a melt, at 10 K/ps from 1,900 to 700 K, at no pressure. 5 more of this film's cells were dropped for beginning to crystallise. r²SCAN relaxed the cells to zero pressure, though a cube keeps a shear stress of about 1 GPa, and aged them: it put a vacancy (neutral, and +2) or a proton at each O, or a hydride beside each metal atom, relaxed, undid that and relaxed again, and kept any form that was over 0.04 eV lower with no O–O or metal–metal bond. A wider search can still find lower ones. A sputtered or ALD film isn't made so, and its structure may differ.", "known_errors": "At three sites in r²SCAN with a whole hole, a 3×3×3 mesh in place of the four k-points changed the cross-section by 1% on average, and moved the edge and peaks by at most 0.1 eV, though a faint peak can come or go. No larger cell was tried, and no second code has repeated a spectrum.", "lab_check": "Six measured peaks of crystalline β-Ga₂O₃, In₂O₃ and Mg(OH)₂ were compared with our nearest ones. On the scale that we had fixed beforehand, from the highest peaks of ZnO and MgO, r²SCAN's with a whole hole were 1.0 eV off on average, or 30% of the peaks' spacing, which misses our bar of 15%. That matched different peaks of MgO, so after seeing the spectra we set the scale here on ZnO alone. On it the miss is 0.5 eV (15%) with a whole hole in either functional, which is no fresh test. Half a hole does as well on the oxides, but gives no separate first peak in the hydroxide. The heights weren't checked, and we found no measured spectrum of a film like these or of a defect.", "series": "O K edges: oxygen vacancies in amorphous In–Zn oxide (In:Zn = 1:1)", "cell": {"name": "cell 7, site 151", "atoms_with_no_defect": "In36 Zn36 O90", "side_Å": 12.81, "film's_density_g/cm³": 6.32}, "charge": "0", "metals_about_the_vacant_site_in_the_perfect_film": "InZn3", "atoms_within_4_Å_of_the_defect_or_described_below,_by_their_numbers_in_this_cell,_xyz_in_Å": "the vacant site: 0.00 0.00 0.00; In 23: 1.02 -0.49 0.91; Zn 46: -1.91 -0.36 0.05; Zn 47: 0.14 -1.84 -1.27; O 84: -1.85 1.14 -1.16; O 76: 2.78 0.49 0.03; Zn 59: 0.17 2.30 1.74; O 143: 1.31 0.81 2.59; O 105: -0.94 -1.88 2.55; O 158: 0.11 -3.31 0.00; Zn 41: 2.77 -0.09 -1.84; O 101: 2.55 -1.97 1.08; O 107: -0.58 -1.62 -2.97; O 150: 2.02 -1.89 -2.10; O 137: -2.76 -2.11 0.06; O 155: -3.07 0.43 1.59; O 104: 0.71 3.07 -1.66; O 142: -1.22 3.32 0.84; In 15: -1.81 -0.13 3.28; In 26: -1.39 3.24 -1.30; O 148: 1.65 3.33 1.07; In 31: -1.58 -3.43 1.23", "about_this_form": ["In r²SCAN this form's highest filled level lies 0.3 to 0.7 eV under the conduction edge. "], "O": "atom 104", "is": "the most changed O within 4 Å", "neighbours_(and_how_many_O_each_metal_has)": "Zn at 1.95 Å (4 O), In at 2.07 Å (5 O), In at 2.13 Å (5 O)", "from_the_defect_Å": 3.56, "in_the_perfect_film": "Zn at 2.03 Å (4 O), In at 2.10 Å (5 O), Zn at 2.10 Å (4 O), In at 2.20 Å (5 O)", "moved_from_there_Å": 0.22, "initial-state_shift_in_r²SCAN_eV": -0.41, "of_which_the_change_from_the_perfect_film_eV": -0.54, "absorption_in_the_perfect_film": {"cross-section_in_Mb_at_every_0.5_eV_from_528_eV": {"r²SCAN, whole hole": "0.00 0.00 0.00 0.00 0.01 0.04 0.12 0.25 0.43 0.66 0.79 0.89 0.91 0.78 0.78 0.84 0.82 0.75 0.69 0.70 0.69 0.61 0.54 0.55 0.56 0.49 0.44 0.43 0.39 0.32 0.31 0.32 0.34 0.38 0.46 0.49 0.44 0.41 0.43 0.44 0.43", "r²SCAN, half a hole": "0.00 0.00 0.00 0.01 0.03 0.08 0.18 0.31 0.49 0.64 0.75 0.90 0.92 0.85 0.91 0.97 0.94 0.88 0.88 0.88 0.83 0.74 0.72 0.75 0.68 0.60 0.58 0.53 0.44 0.40 0.40 0.39 0.41 0.48 0.54 0.51 0.47 0.48 0.50 0.50 0.49", "LAK, whole hole": "0.00 0.00 0.00 0.00 0.01 0.06 0.14 0.27 0.46 0.70 0.83 0.91 0.85 0.73 0.75 0.79 0.77 0.72 0.66 0.67 0.65 0.59 0.52 0.52 0.53 0.47 0.43 0.42 0.38 0.32 0.30 0.32 0.34 0.39 0.46 0.48 0.42 0.40 0.42 0.43 0.43"}, "peaks_in_eV_(and_Mb)": {"r²SCAN, whole hole": "533.8 (0.93), 535.5 (0.84), 539.8 (0.56), 545.3 (0.49)", "r²SCAN, half a hole": "533.8 (0.94), 535.6 (0.97), 539.4 (0.75), 545.0 (0.55)", "LAK, whole hole": "533.6 (0.91), 535.5 (0.79), 545.3 (0.48)"}, "edge_eV": {"r²SCAN, whole hole": 531.51, "r²SCAN, half a hole": 531.3, "LAK, whole hole": 531.44}, "mean_energy_eV": {"r²SCAN, whole hole": 538.55, "r²SCAN, half a hole": 538.67, "LAK, whole hole": 538.5}}, "absorption_with_the_defect": {"cross-section_in_Mb_at_every_0.5_eV_from_528_eV": {"r²SCAN, whole hole": "0.00 0.00 0.00 0.01 0.05 0.13 0.24 0.41 0.61 0.75 0.84 0.83 0.76 0.70 0.64 0.64 0.66 0.68 0.67 0.65 0.64 0.58 0.55 0.51 0.43 0.36 0.35 0.36 0.37 0.36 0.36 0.37 0.40 0.43 0.47 0.47 0.46 0.47 0.47 0.43 0.41", "r²SCAN, half a hole": "0.00 0.00 0.01 0.04 0.09 0.18 0.30 0.44 0.60 0.74 0.85 0.88 0.87 0.80 0.77 0.79 0.80 0.81 0.81 0.82 0.77 0.74 0.74 0.64 0.52 0.44 0.44 0.45 0.44 0.42 0.42 0.43 0.47 0.51 0.52 0.50 0.52 0.53 0.50 0.48 0.47", "LAK, whole hole": "0.00 0.00 0.00 0.01 0.06 0.14 0.25 0.43 0.65 0.79 0.85 0.80 0.72 0.67 0.62 0.62 0.64 0.64 0.65 0.64 0.63 0.57 0.53 0.49 0.41 0.35 0.34 0.35 0.35 0.35 0.35 0.37 0.40 0.43 0.46 0.47 0.45 0.47 0.46 0.42 0.40"}, "peaks_in_eV_(and_Mb)": {"r²SCAN, whole hole": "533.2 (0.85), 536.7 (0.68), 545.3 (0.47)", "r²SCAN, half a hole": "533.6 (0.88), 537.3 (0.82), 546.3 (0.53)", "LAK, whole hole": "533.0 (0.85), 536.8 (0.65), 546.7 (0.47)"}, "edge_eV": {"r²SCAN, whole hole": 531.04, "r²SCAN, half a hole": 530.8, "LAK, whole hole": 531.0}, "mean_energy_eV": {"r²SCAN, whole hole": 538.49, "r²SCAN, half a hole": 538.52, "LAK, whole hole": 538.44}}, "change_from_the_perfect_film_eV": {"edge": {"r²SCAN, whole hole": -0.47, "r²SCAN, half a hole": -0.5, "LAK, whole hole": -0.44}, "mean energy": {"r²SCAN, whole hole": -0.06, "r²SCAN, half a hole": -0.15, "LAK, whole hole": -0.06}}, "run_times": ["r²SCAN ground state, with core levels and field gradients, in VASP, 2 runs (161 to 162 atoms): 684 to 746 s each on 16 vCPUs (AMD EPYC).", "r²SCAN single point with a core hole, and its absorption at that density, in VASP, 2 runs (161 to 162 atoms): 1,833 to 1,887 s each on 16 vCPUs (AMD EPYC, Intel Xeon).", "r²SCAN single point with half a core hole, and its absorption at that density, in VASP, 2 runs (161 to 162 atoms): 1,866 to 2,600 s each on 16 vCPUs (AMD EPYC, Intel Xeon).", "LAK single point with a core hole, and its absorption at that density, in VASP, 2 runs (161 to 162 atoms): 1,801 to 2,617 s each on 16 vCPUs (AMD EPYC, Intel Xeon).", "LAK ground state, with core levels and field gradients, in VASP, 2 runs (161 to 162 atoms): 999 to 1,359 s each on 16 vCPUs (AMD EPYC, Intel Xeon)."]}